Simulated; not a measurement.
{"formula": "LaIn3", "space_group": "Pm-3m", "property": "relaxed structure and ground state", "method": {"name": "BLYP", "program": "dft", "in_general": "The crystal is relaxed with density functional theory in a plane-wave PAW code, using BLYP, a GGA functional, with spin. DFT starts from a learned potential's guess (PET-MAD or PET-OMat) where that lies near the starting structure, and from the starting structure too where the guess goes far. A few collinear magnetic orders are tried wherever a moment survives, and the relaxation keeps the starting symmetry unless such an order lowers it. All this is at 0 K, for perfectly ordered crystals, without zero-point energy, spin–orbit coupling, a Hubbard U or long-range dispersion forces."}, "values": {"volume_Å3_per_atom": 29.87, "density_g_per_cm3": 6.72, "formation_energy_eV_per_atom": -0.431, "band_gap_eV": 0.0, "magnetic_order": "none"}, "structure": {"cell": {"a": 4.925}, "sites": [["La", "1a", 0, 0, 0], ["In", "3c", 0, 0.5, 0.5]], "relaxed_in": "BLYP", "starting_structure": "a calculated one from the Materials Project", "before_relaxation": {"space_group": "Pm-3m", "cell": {"a": 4.774}, "sites": [["La", "1a", 0, 0, 0], ["In", "3c", 0, 0.5, 0.5]]}}, "notes_on_the_results": {"notes": ["Relaxed LaIn₃: space group Pm-3m, 4 atoms in the primitive cell, 29.87 Å³ per atom, 6.72 g/cm³", "Neighbours: La has 12 In at 3.48 Å [cuboctahedron]. In has 4 La at 3.48 Å and 8 In at 3.48 Å [cuboctahedron].", "Formation energy: −0.431 eV per atom, from double hcp La (space group P6_3/mmc) and tetragonal In (space group I4/mmm).", "Magnetism: no moments. No lower state came from starting with parallel or opposed spins.", "Band gap (BLYP): none, so it is a metal. The density of states at the Fermi level, averaged over about 0.1 eV, is 0.64 per eV per atom."]}, "run_times": {"this_calculation": ["BLYP single point, 7 runs: from 3 s (4 atoms, 256 k-points, spin-polarised, light settings) to 5 s (8 atoms, 128 k-points, spin-polarised, light settings) on 4 vCPUs, summing to 30 s.", "BLYP relaxation, 2 runs (4 atoms): 6 s (500 k-points, 5 steps) and 10 s (2,048 k-points, 2 steps) on 4 vCPUs.", "BLYP single point with band energies (4 atoms, 500 k-points, bands at 100 k-points): 5 s on 4 vCPUs (AMD EPYC).", "Together these used 3.4 vCPU-minutes."]}}